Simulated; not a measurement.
{"step": "CCN* → CN* + C*", "face": "CoSi(100)", "about": "Part of a survey of atoms and small clusters of C, B, Si and P, some with N or O, which a precursor or co-reactant might leave in the thermal atomic layer deposition of CoSi on itself. The slab was cut from the crystal at rev-vdW-DF2's lattice (a = 4.419 Å), and is 7.5 Å thick, with its lowest 50% of atoms held and Co and Si outermost. In rev-vdW-DF2 it had the lowest surface energy, by only 1 to 3%, of 29 endings of 6 low-index faces that aren't polar, each in its smallest cell, at chemical potentials midway between those of the film's equilibria with its two neighbouring solids. In rev-vdW-DF2's tests of this slab with Cl, CO and an adatom, a finer k-mesh than the energies' moved an energy of adsorption by up to 0.008 eV (0.5%), a wider cell (where the site was the same) by 0.005 eV (0.3%), and more held layers by 0.01 eV (0.7%), where the percentages are of those energies' mean size. The clean slab has no moment in rev-vdW-DF2, but r²SCAN+rVV10 has a magnetic state that is 20 meV an atom lower, which isn't used.", "method": "Plane-wave PAW DFT in our DFT code. rev-vdW-DF2 made the structures and vibrations, from starts that learned potentials proposed, and r²SCAN+rVV10, optB88-vdW and RPBE are single points on those structures. optB88-vdW is close kin to rev-vdW-DF2, so their agreement shows little, and RPBE has no dispersion, so it binds large fragments too weakly. A star marks what is adsorbed. Each fragment is alone in its cell on a clean face, where a film that grows is crowded and rough. Energies are electronic, with no zero-point energy unless they say so. The slab is Co48Si48, with its lowest 48 atoms held, in a cell of 1.17 nm² by 22.5 Å, with a dipole correction. Its k-mesh is 2×2 shifted for structures and 3×3 for energies, which are extrapolated from a Gaussian smearing of 0.2 eV. Each energy had a search for lower electronic states. rev-vdW-DF2's also tested for a magnet, and the other methods have spin only where it found one. Wavenumbers are with the slab held still, so by the reduced mass the stretch of a bond to one of its atoms is too low, by up to about half where that atom is much the lighter. Reactants and products are each at their lowest found, and apart, from runs that aren't among those timed here. Atoms count as bonded within 1.22 times the sum of their covalent radii plus 0.1 Å, and hollows of different stacking aren't told apart.", "search": "The learned potential PET-MAD began 18 scans and 40 guesses with the bonds half made, and refined the lowest, which it also tried at 24 other places. Another learned potential climbed from 32 copies of the lowest tops. DFT tried 4 of the lowest paths, and a lower one may exist. Moves between sites and conformers are taken to be faster than the step. One calculator jumped between all these structures, which is the likely cause of any warning on its trajectory's energy.", "known_errors": ["Against 15 barriers of small molecules on Ru, Rh, Ir and NiAl, derived from measurements (three are those of functionals that match molecular beams, one of them RPBE), the mean absolute error was 0.41 eV (46% of the mean size) in rev-vdW-DF2, 0.50 (55%) in r²SCAN+rVV10, 0.35 (39%) in optB88-vdW and 0.16 (18%) in RPBE. On average rev-vdW-DF2 put the 7 from the gas 0.56 eV (77%) too low, the 5 splittings on the surface 0.29 eV (31%) too low and the 3 recombinations 0.28 eV (22%) too high. In rev-vdW-DF2, 29 differences between them of over 0.2 eV (0.87 on average) were 58% off, and 86% had the right sign. So rev-vdW-DF2 missed our pass mark (0.2 eV and 25%, with differences under 50% off and 85% right in sign). RPBE met it. Trends between faces are barely tested. No measured case had a halogen, a precursor or a large ligand, or was on Mo or a silicide.", "No measured case had B, Si, P, a bare cluster or a C–C scission, and the error in an energy of formation grows with each atom.", "A random 162 steps were searched again on PET-MAD alone, about three times as hard and from another seed. In rev-vdW-DF2 its top was over 0.1 eV lower (about 14% of a typical barrier) in 24, and that much higher in 11. Only 10 of the lower ones were converged saddles that lead to the products, and those were at most 0.5 eV lower.", "As a test of the program alone, VASP made r²SCAN+rVV10 single points on the same structures for 1099 steps of smaller fragments without spin. Its barriers differed from our DFT code's by a mean 0.004 eV (0.6% of their mean size), and by at most 0.03."], "outcome": "The top is a saddle that was converged on DFT's forces, with a negative curvature along its mode. DFT relaxations from its two sides gave the structures before and after it. Those could stop at 0.05 eV/Å, so either may be a shelf and no true minimum.", "top_above_the_reactants_eV": {"rev-vdW-DF2": 1.71, "r²SCAN+rVV10": 1.9, "optB88-vdW": 1.67, "RPBE": 1.62, "range": "0.28 eV, 16% of their mean size (0.23 eV without RPBE)"}, "reaction_energy_eV": {"rev-vdW-DF2": 0.6, "r²SCAN+rVV10": 0.67, "optB88-vdW": 0.57, "RPBE": 0.74, "range": "0.17 eV, 26% of their mean size (0.10 eV without RPBE)", "signs": "agree"}, "rates": {"about": "By transition-state theory, at kT/h over the highest in free energy of the top and the two sides, with no tunnelling, diffusion or count of equivalent paths. Where two fragments meet, a constant is per site, and is to be multiplied by both coverages. The adsorbate's atoms vibrate harmonically on a rigid slab, with imaginary modes and those under 50 cm⁻¹ raised to that, which understates the entropy of what is loosely bound.", "°C": [200, 300, 400], "forward": {"rev-vdW-DF2_zero_point_change_to_the_top_eV": -0.08, "rev-vdW-DF2_prefactor_over_the_top_at_300_°C_per_s": "2.9e+13", "log10_rate_constant_per_s": {"rev-vdW-DF2": [-4.0, -0.9, 1.3], "r²SCAN+rVV10": [-6.1, -2.6, -0.2], "optB88-vdW": [-3.6, -0.6, 1.6], "RPBE": [-3.1, -0.1, 2.0], "range": [3.0, 2.5, 2.2], "range_without_RPBE": [2.5, 2.0, 1.8]}}, "backward": {"rev-vdW-DF2_zero_point_change_to_the_top_eV": -0.05, "rev-vdW-DF2_prefactor_over_the_top_at_300_°C_per_s": "4.1e+13", "log10_rate_constant_per_s": {"rev-vdW-DF2": [2.4, 4.4, 5.8], "r²SCAN+rVV10": [1.0, 3.3, 4.9], "optB88-vdW": [2.4, 4.4, 5.8], "RPBE": [4.7, 6.4, 7.5], "range": [3.7, 3.1, 2.6], "range_without_RPBE": [1.4, 1.1, 0.9]}}}, "in_rev-vdW-DF2": {"apart": {"CCN*": "C to 2 Co and 2 Si; C to 1 Co; N to 1 Co", "C*": "C to 3 Co and 2 Si", "CN*": "C to 1 Co and 1 Si; N to 1 Si"}, "along_the_path": {"before": {"eV_against_the_top_on_the_structures_mesh": -1.7, "parting_C1–C2_Å": 1.4, "bonded": "C to 2 Co and 2 Si; C to 1 Co; N to 1 Co"}, "top": {"eV_against_the_top_on_the_structures_mesh": 0.0, "parting_C1–C2_Å": 1.94, "bonded": "C to 2 Co and 2 Si; C to 1 Co"}, "after": {"eV_against_the_top_on_the_structures_mesh": -0.73, "parting_C1–C2_Å": 3.45, "bonded": "C to 2 Co and 2 Si; C to 1 Co"}}, "at_the_top": {"bonds_to_the_slab_Å": {"C1–Si(s)": [1.84, 1.85], "C1–Co(s)": [2.09, 2.09], "C2–Co(s)": [1.96]}, "own_bonds_Å": {"C2–N3": 1.19}, "bader_charge_e": -2.03, "bader_charges_e": {"C1": -1.6, "C2": 0.65, "N3": -1.08}, "work_function_eV": {"clean": 4.79, "with_it": 5.57}, "d_band_centre_of_the_bonded_atoms_when_clean_eV": -1.15, "largest_move_of_a_slab_atom_Å": 0.35, "wavenumbers_cm-1": "436i 77 106 282 303 375 473 724 1940", "structure_Å": "C1 0.00 0.00 0.45; C2 -0.57 -1.44 1.61; N3 -0.43 -1.13 2.75; Co(s) -1.62 -0.08 -0.87; Si(s) 0.52 -1.15 -0.90; Si(s) -0.12 1.82 0.19; Co(s) 1.98 0.48 -0.01; Co(s) -1.04 -2.52 0.05"}}, "notes_on_the_results": {"doubts": ["C* moves an atom of the slab by 0.83 Å, so it doesn't simply lie on the face as that was cut."]}, "run_times": ["a search for a fragment's poses with the learned potential PET-MAD (99 atoms): 893 s on 16 vCPUs (Intel Xeon).", "a search for a step's saddles with the learned potential PET-MAD (99 atoms): 1,500 s on 16 vCPUs (Intel Xeon).", "rev-vdW-DF2 search for a saddle and its ends in our DFT code, with the learned potential PET-MAD choosing the steps, 2 runs (99 atoms): 883 to 1,332 s each on 16 vCPUs (AMD EPYC, Intel Xeon).", "rev-vdW-DF2 relaxation of a slab in our DFT code (96 atoms): 26 s on 16 vCPUs (AMD EPYC).", "rev-vdW-DF2 single point on a slab in our DFT code, with a search for lower electronic states, 3 runs (96 to 99 atoms): 20 to 368 s each on 16 vCPUs (AMD EPYC).", "r²SCAN+rVV10 single point on a slab in our DFT code, with a search for lower electronic states, 2 runs (96 to 99 atoms): 140 to 610 s each on 16 vCPUs (AMD EPYC, Intel Xeon).", "optB88-vdW single point on a slab in our DFT code, with a search for lower electronic states, 2 runs (96 to 99 atoms): 38 to 172 s each on 16 vCPUs (AMD EPYC, Intel Xeon).", "RPBE single point on a slab in our DFT code, with a search for lower electronic states, 2 runs (96 to 99 atoms): 33 to 44 s each on 16 vCPUs (AMD EPYC).", "searches for saddles and their ends with a learned potential, and not DFT (99 atoms): 25 s on one shared H100.", "rev-vdW-DF2 force constants of an adsorbate by finite differences in our DFT code (99 atoms): 376 s on 16 vCPUs (Intel Xeon)."]}